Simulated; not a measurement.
{"formula": "Si2CN4", "space_group": "Aea2", "property": "a dopant's or impurity's charge states, levels and formation energy", "of": {"defect": "Mn on Si's site"}, "series": ["Guests on Si's site in Si2CN4 (Aea2)", "Mn on Si's site in different crystals"], "results": {"r²SCAN": {"method": {"name": "r²SCAN supercell at one k-point, searched from several starting structures in PBEsol, corrected for its size, and set against HSE06's band edges, with the energies of the states that are stable or nearly so from a larger supercell of 168 atoms", "program": "VASP 6.6.1 for the supercells and the alignment of the band edges, and our DFT code for the host's permittivities, gap in HSE06 and competing phases, with our own scripts for the search, the relaxations and the size correction", "known_error": "As it's run here, against 45 measured levels of 3d metals on a site (19 in Si or Ge), this method was 0.21 eV off on average, or 17% of the gap (101% at worst), and mostly too high, where guessing mid-gap is 24% off. Any that it didn't find in the gap (8) count as at its edge. That missed our pass mark, since it often mistook the change from one guest to another. As it's run here, 30 levels of 3d metals were 0.19 eV from measured ones on average, or 22% of their mean depth, and mostly too high. Any that it didn't find in the gap (1) count as at its edge. The tests of the method as it's run here weren't blind: the calculation, and our rules for which values count, were refined after results on those cases had been seen, though nothing was fitted to them. With earlier builds and no larger supercell, a blind test passed our mark on 28 levels of Ti to Cu, nearly all in tetrahedral semiconductors, whose depths were 0.18 eV from measured ones on average (21% of the mean depth), though both in gaps of over 3.5 eV were 0.8 eV too high. Formation energies were checked only for 8 interstitial 3d metals in Si, and were 0.43 eV (16%) from measured ones on average, and mostly too low.", "formation_energies": "They are VASP's, all lowered by 0.07 eV, which is our DFT code's difference from it on single points at a charge of −1, each with its own elements. That is because VASP's PAW files here are lighter."}, "values": {"host_band_gap_in_HSE06_eV": 5.77, "stable_charges": [1, 0, -1, -2], "further_charges_may_be_stable": true, "transition_levels": [{"charges": "+1/0", "above_valence_band_eV": 1.19, "below_conduction_band_eV": 4.58}, {"charges": "0/-1", "above_valence_band_eV": 2.22, "below_conduction_band_eV": 3.55}, {"charges": "-1/-2", "above_valence_band_eV": 3.39, "below_conduction_band_eV": 2.38}], "formation_energy_with_fermi_level_at_valence_band_top_eV": {"+2": 1.47, "+1": 0.86, "0": 2.05, "-1": 4.27, "-2": 7.66}, "formation_energy_with_fermi_level_in_mid_gap_eV": 1.39, "growth_for_these_energies": {"chemical_potentials_from_elements_at_0_K_eV": {"Mn": -1.38, "Si": -2.98}, "in_equilibrium_with": ["the phases into which the crystal would decompose, in its place", "elemental C", "solid MnCN₂ from our own calculations", "solid Si₃N₄ from the Materials Project"]}, "unpaired_electrons": {"+1": 2, "0": 3, "-1": 4, "-2": 5}, "capture_of_a_carrier": {"charge_before": -2, "captures": "hole", "zero_phonon_line_eV": 3.39, "relaxation_energy_eV": 0.81, "mean_phonon_energy_meV": 93, "huang_rhys_factor": null, "classical_barrier_to_nonradiative_capture_eV": 2.06, "emission_peak_if_radiative_eV": 2.58, "emission_width_at_300_K_eV": 0.66}}, "bader_charges": {"method": "Bader's partition of r²SCAN's density in our DFT code, on VASP's structures and spins, in units of e. They are usually much smaller than formal charges.", "by_the_cell's_charge": {"+1": {"guest": 1.77, "atom_that_it_replaces": 3.25, "nearest_neighbours": [{"element": "N", "count": 4, "mean_charge": -1.75, "in_the_perfect_crystal": -2.26}]}, "0": {"guest": 1.72, "atom_that_it_replaces": 3.25, "nearest_neighbours": [{"element": "N", "count": 4, "mean_charge": -1.87, "in_the_perfect_crystal": -2.26}]}, "−1": {"guest": 1.62, "atom_that_it_replaces": 3.25, "nearest_neighbours": [{"element": "N", "count": 4, "mean_charge": -2.0, "in_the_perfect_crystal": -2.26}]}, "−2": {"guest": 1.4, "atom_that_it_replaces": 3.25, "nearest_neighbours": [{"element": "N", "count": 4, "mean_charge": -2.11, "in_the_perfect_crystal": -2.26}]}}}, "second_code": {"method": "Our DFT code repeated the stable states in r²SCAN as single points on VASP's structures and spins, with its own PAW files and its own energies of the elements. It then searched each for a lower electronic state, with the spin free and the atoms held. The structures, the band edges, any change in a larger supercell and any hydrogen-like estimate are taken from the first calculation, so those aren't checked.", "levels_above_valence_band": {"(+1/0)": {"VASP_eV": 1.19, "dft_eV": 1.22, "difference_as_percent_of_the_gap": 0.4}, "(0/−1)": {"VASP_eV": 2.22, "dft_eV": 2.25, "difference_as_percent_of_the_gap": 0.5}, "(−1/−2)": {"VASP_eV": 3.39, "dft_eV": 3.41, "difference_as_percent_of_the_gap": 0.4}}, "formation_energy_from_the_elements_in_mid_gap": {"VASP_eV": 3.05, "dft_eV": 2.98, "difference_as_percent": -2.3}, "search_by_charge": {"+1": "It found no state more than 0.05 eV lower.", "0": "It found no state more than 0.05 eV lower.", "−1": "It found no state more than 0.05 eV lower.", "−2": "It found no state more than 0.05 eV lower."}}}, "HSE06": {"method": {"name": "HSE06 supercell at one k-point, with the atoms relaxed from where r²SCAN left them after a search in PBEsol, and also from where the other hybrid did, and corrected for its size, with r²SCAN's changes of energy in a larger supercell of 168 atoms", "program": "Our DFT code, after the semilocal runs in VASP 6.6.1, with our own scripts for the search, the relaxations and the size correction", "known_error": "As it's run here, against 45 measured levels of 3d metals on a site (19 in Si or Ge), this method was 0.18 eV off on average, or 16% of the gap (101% at worst), where guessing mid-gap is 24% off. Any that it didn't find in the gap (7) count as at its edge. That missed our pass mark, since it often mistook the change from one guest to another. As it's run here, 30 levels of 3d metals were 0.18 eV from measured ones on average, or 21% of their mean depth. Any that it didn't find in the gap (5) count as at its edge. The tests of the method as it's run here weren't blind: the calculation, and our rules for which values count, were refined after results on those cases had been seen, though nothing was fitted to them."}, "values": {"host_band_gap_eV": 5.78, "stable_charges": [1, 0, -1, -2], "transition_levels": [{"charges": "+1/0", "above_valence_band_eV": 0.69, "below_conduction_band_eV": 5.1}, {"charges": "0/-1", "above_valence_band_eV": 1.71, "below_conduction_band_eV": 4.07}, {"charges": "-1/-2", "above_valence_band_eV": 3.03, "below_conduction_band_eV": 2.75}], "capture_of_a_carrier": {"charge_before": -2, "captures": "hole", "zero_phonon_line_eV": 3.03, "relaxation_energy_eV": 0.93, "mean_phonon_energy_meV": 93, "huang_rhys_factor": null, "classical_barrier_to_nonradiative_capture_eV": 1.19, "emission_peak_if_radiative_eV": 2.1, "emission_width_at_300_K_eV": 0.71}}}, "DD-RSH-CAM": {"method": {"name": "DD-RSH-CAM supercell at one k-point, with the atoms relaxed from where r²SCAN left them after a search in PBEsol, and also from where the other hybrid did, and corrected for its size, with r²SCAN's changes of energy in a larger supercell of 168 atoms", "program": "Our DFT code, after the semilocal runs in VASP 6.6.1, with our own scripts for the search, the relaxations and the size correction", "known_error": "As it's run here, against 42 measured levels of 3d metals on a site (19 in Si or Ge), this method was 0.23 eV off on average, or 19% of the gap (89% at worst), where guessing mid-gap is 24% off. Any that it didn't find in the gap (7) count as at its edge. That missed our pass mark, since it often mistook the change from one guest to another. It gave no value for 3 more. As it's run here, 27 levels of 3d metals were 0.44 eV from measured ones on average, or 51% of their mean depth. We count that as a miss. Any that it didn't find in the gap (7) count as at its edge. It gave no value for 3 more, which may be the harder ones. The tests of the method as it's run here weren't blind: the calculation, and our rules for which values count, were refined after results on those cases had been seen, though nothing was fitted to them."}, "values": {"host_band_gap_eV": 7.46, "stable_charges": [2, 1, 0, -1, -2], "further_charges_may_be_stable": true, "transition_levels": [{"charges": "+2/+1", "above_valence_band_eV": 0.78, "below_conduction_band_eV": 6.68}, {"charges": "+1/0", "above_valence_band_eV": 1.14, "below_conduction_band_eV": 6.32}, {"charges": "0/-1", "above_valence_band_eV": 1.83, "below_conduction_band_eV": 5.63}, {"charges": "-1/-2", "above_valence_band_eV": 3.32, "below_conduction_band_eV": 4.14}], "capture_of_a_carrier": {"charge_before": -1, "captures": "electron", "zero_phonon_line_eV": 4.14, "relaxation_energy_eV": 1.23, "mean_phonon_energy_meV": 103, "huang_rhys_factor": null, "classical_barrier_to_nonradiative_capture_eV": 1.71, "emission_peak_if_radiative_eV": 2.9, "emission_width_at_300_K_eV": 0.86}}}}, "agreement": "The functionals r²SCAN, HSE06 and DD-RSH-CAM agree that this defect can turn positive (a donor level) or negative (an acceptor level), but not on its charges: in r²SCAN and HSE06 it is stable at a charge of +1, 0, −1 and −2; in DD-RSH-CAM at +2, +1, 0, −1 and −2. A level counts here however deep it is, and needn't dope the crystal. Further charges may be stable in r²SCAN and DD-RSH-CAM. Of the levels that can be compared, (−1/−2) differs most: r²SCAN, HSE06 and DD-RSH-CAM put it 59%, 52% and 45% of the way up their gaps, and differ by 14% of the gap. These results aren't independent: the hybrids start from r²SCAN's structures and spins, or from each other's, and try no other charge, and r²SCAN takes HSE06's band edges. At a charge of +3 the two hybrids ended in different structures. Each tried the other's only where its notes say so, and no value of r²SCAN's comes from either.", "formation_energy_from_the_elements_in_mid_gap": {"about": "The guest comes from its element at 0 K, and any atom that it replaces returns to its own, so no compound limits their chemical potentials. The Fermi level is in the middle of HSE06's gap, and each method has its own lowest charge there. The elements have r²SCAN's structures and magnetic orders in each method, but for weak moments and moves worth under 0.05 eV, and any change that r²SCAN found in a larger supercell is added in each. Unless it's noted otherwise, the r²SCAN and rev-vdW-DF2 values are VASP's, shifted by our DFT code's difference from it on single points in r²SCAN. The HSE06 value comes from the same code and supercells as its levels, with no dispersion forces. The rev-vdW-DF2 value comes from single points in VASP on r²SCAN's structures and spins, at each charge within 0.5 eV of the lowest in r²SCAN. HSE06's and rev-vdW-DF2's formation energies haven't been checked against measurements. HSE06's value rests on elemental Mn, and a hybrid is poorly suited to a magnetic metal.", "r²SCAN": {"program": "VASP, shifted towards our DFT code", "charge": -1, "energy_eV": 2.98}, "HSE06": {"program": "our DFT code", "charge": -1, "energy_eV": 2.78, "by_charge_with_fermi_level_at_valence_band_top_eV": {"+1": 3.27, "0": 3.96, "−1": 5.67, "−2": 8.7}}, "rev-vdW-DF2": {"program": "VASP, shifted towards our DFT code", "charge": -1, "energy_eV": 3.23}, "agreement": {"on_the_sign": "they agree", "spread_eV": 0.45, "spread_as_percent_of_the_mean_size": 15}}, "explaining_quantities": {"about": "These are for the first supercell, and the charges that came out stable, except those whose energy is only an estimate. Each functional relaxes from the last one's structure, and stops once it's predicted to gain under 8 meV more (16 in r²SCAN, after its first step), so distances may be a few hundredths of an Å off its own minimum, or still the last one's. One k-point can split bonds that should be equal, by as much as 6% for a soft centre in a narrow gap, and so a splitting of that size doesn't show a real distortion. A guest's move off its site may be false too. Orbitals are Kohn–Sham ones at the supercell's one k-point, which misses the band edges, and count from that functional's own valence-band top with no correction for the cell's charge, so they aren't transition levels. The nearest atoms needn't all be bonded.", "host_band_edges_on_r²SCAN's_structure_with_the_mean_potentials_aligned": {"r²SCAN": {"valence_band_top_eV": 0.0, "conduction_band_bottom_eV": 4.94}, "HSE06": {"valence_band_top_eV": -0.61, "conduction_band_bottom_eV": 5.17}}, "host_static_permittivity_in_r²SCAN_principal_values": [5.0, 5.1, 8.9], "r²SCAN": {"moments_and_shares": "within VASP's atomic spheres", "nearest_atoms_of_the_replaced_atom_Å": {"N": [1.69, 1.72, 1.73, 1.73]}, "by_charge": {"+1": {"nearest_atoms_Å": {"N": [1.74, 1.79, 1.79, 1.79]}, "guest_off_its_site_Å": 0.03, "largest_move_of_a_host_atom_Å": 0.09, "the_cell's_moment_μB": 2, "moment_on_the_guest_μB": 1.82, "highest_filled_orbital": {"eV": 0.02, "percent_on_the_guest": 17}, "lowest_empty_orbital": {"eV": 1.24, "percent_on_the_guest": 62}}, "0": {"nearest_atoms_Å": {"N": [1.84, 1.84, 1.85, 1.86]}, "guest_off_its_site_Å": 0.16, "largest_move_of_a_host_atom_Å": 0.6, "the_cell's_moment_μB": 3, "moment_on_the_guest_μB": 2.74, "highest_filled_orbital": {"eV": 0.59, "percent_on_the_guest": 47}, "lowest_empty_orbital": {"eV": 1.56, "percent_on_the_guest": 62}}, "-1": {"nearest_atoms_Å": {"N": [1.91, 1.92, 1.93, 1.96]}, "guest_off_its_site_Å": 0.23, "largest_move_of_a_host_atom_Å": 0.91, "the_cell's_moment_μB": 4, "moment_on_the_guest_μB": 3.55, "highest_filled_orbital": {"eV": 1.1, "percent_on_the_guest": 55}, "lowest_empty_orbital": {"eV": 2.08, "percent_on_the_guest": 66}}, "-2": {"nearest_atoms_Å": {"N": [1.99, 2.02, 2.04, 2.09]}, "guest_off_its_site_Å": 0.33, "largest_move_of_a_host_atom_Å": 0.94, "the_cell's_moment_μB": 5, "moment_on_the_guest_μB": 4.34, "highest_filled_orbital": {"eV": 2.07, "percent_on_the_guest": 69}, "lowest_empty_orbital": {"eV": 5.1, "percent_on_the_guest": 6}}}}, "HSE06": {"moments_and_shares": "Hirshfeld's and Voronoi's, in our DFT code", "nearest_atoms_of_the_replaced_atom_Å": {"N": [1.69, 1.72, 1.73, 1.73]}, "by_charge": {"+1": {"nearest_atoms_Å": {"N": [1.71, 1.76, 1.76, 1.77]}, "guest_off_its_site_Å": 0.05, "largest_move_of_a_host_atom_Å": 0.09, "the_cell's_moment_μB": 2, "moment_on_the_guest_μB": 1.83, "highest_filled_orbital": {"eV": -0.07, "percent_on_the_guest": 2}, "lowest_empty_orbital": {"eV": 2.15, "percent_on_the_guest": 47}}, "0": {"nearest_atoms_Å": {"N": [1.81, 1.83, 1.83, 1.85]}, "guest_off_its_site_Å": 0.16, "largest_move_of_a_host_atom_Å": 0.59, "the_cell's_moment_μB": 3, "moment_on_the_guest_μB": 2.77, "highest_filled_orbital": {"eV": 0.27, "percent_on_the_guest": 20}, "lowest_empty_orbital": {"eV": 2.48, "percent_on_the_guest": 47}}, "-1": {"nearest_atoms_Å": {"N": [1.9, 1.9, 1.92, 1.94]}, "guest_off_its_site_Å": 0.22, "largest_move_of_a_host_atom_Å": 0.87, "the_cell's_moment_μB": 4, "moment_on_the_guest_μB": 3.57, "highest_filled_orbital": {"eV": 0.73, "percent_on_the_guest": 25}, "lowest_empty_orbital": {"eV": 3.24, "percent_on_the_guest": 55}}, "-2": {"nearest_atoms_Å": {"N": [2.0, 2.03, 2.04, 2.09]}, "guest_off_its_site_Å": 0.33, "largest_move_of_a_host_atom_Å": 0.93, "the_cell's_moment_μB": 5, "moment_on_the_guest_μB": 4.45, "highest_filled_orbital": {"eV": 1.59, "percent_on_the_guest": 45}, "lowest_empty_orbital": {"eV": 5.98, "percent_on_the_guest": 1}}}}, "DD-RSH-CAM": {"moments_and_shares": "Hirshfeld's and Voronoi's, in our DFT code", "nearest_atoms_of_the_replaced_atom_Å": {"N": [1.69, 1.72, 1.73, 1.73]}, "by_charge": {"+3": {"is_settled": false, "nearest_atoms_Å": {"N": [1.98, 1.99, 2.02, 2.04]}, "guest_off_its_site_Å": 0.35, "largest_move_of_a_host_atom_Å": 0.87, "the_cell's_moment_μB": 0, "moment_on_the_guest_μB": 4.39, "highest_filled_orbital": {"eV": 0.07, "percent_on_the_guest": 2}, "lowest_empty_orbital": {"eV": 2.31, "percent_on_the_guest": 0}}, "+2": {"nearest_atoms_Å": {"N": [1.92, 1.98, 1.99, 1.99]}, "guest_off_its_site_Å": 0.2, "largest_move_of_a_host_atom_Å": 0.49, "the_cell's_moment_μB": 1, "moment_on_the_guest_μB": 4.31, "highest_filled_orbital": {"eV": -0.1, "percent_on_the_guest": 1}, "lowest_empty_orbital": {"eV": 2.91, "percent_on_the_guest": 4}}, "+1": {"nearest_atoms_Å": {"N": [1.85, 1.86, 2.01, 2.05]}, "guest_off_its_site_Å": 0.37, "largest_move_of_a_host_atom_Å": 0.69, "the_cell's_moment_μB": 2, "moment_on_the_guest_μB": 3.79, "highest_filled_orbital": {"eV": 0.07, "percent_on_the_guest": 3}, "lowest_empty_orbital": {"eV": 3.18, "percent_on_the_guest": 5}}, "0": {"nearest_atoms_Å": {"N": [1.87, 1.87, 1.93, 2.06]}, "guest_off_its_site_Å": 0.33, "largest_move_of_a_host_atom_Å": 0.73, "the_cell's_moment_μB": 3, "moment_on_the_guest_μB": 3.73, "highest_filled_orbital": {"eV": 0.21, "percent_on_the_guest": 4}, "lowest_empty_orbital": {"eV": 3.41, "percent_on_the_guest": 4}}, "-1": {"nearest_atoms_Å": {"N": [1.9, 1.9, 1.93, 1.94]}, "guest_off_its_site_Å": 0.2, "largest_move_of_a_host_atom_Å": 0.79, "the_cell's_moment_μB": 4, "moment_on_the_guest_μB": 3.72, "highest_filled_orbital": {"eV": 0.34, "percent_on_the_guest": 7}, "lowest_empty_orbital": {"eV": 4.96, "percent_on_the_guest": 59}}, "-2": {"nearest_atoms_Å": {"N": [2.03, 2.05, 2.07, 2.1]}, "guest_off_its_site_Å": 0.32, "largest_move_of_a_host_atom_Å": 0.94, "the_cell's_moment_μB": 5, "moment_on_the_guest_μB": 4.6, "highest_filled_orbital": {"eV": 0.95, "percent_on_the_guest": 21}, "lowest_empty_orbital": {"eV": 7.66, "percent_on_the_guest": 0}}}}}, "structure": {"host": {"relaxed_in": "r²SCAN", "relaxed_by": "our DFT code", "cell": {"a": 5.467, "b": 13.926, "c": 4.85}, "sites": [["Si", "8b", 0.097, 0.2023, 0], ["C", "4a", 0, 0, 0.0491], ["N", "8b", 0.0282, 0.0856, 0.0553], ["N", "8b", 0.1257, 0.228, 0.6543]], "starting_structure": "a calculated one from the Materials Project"}, "defect_in_r²SCAN": {"supercell_vectors_Å": [[10.935, 0.0, 0.0], [5.467, -6.963, -7.274], [5.467, 6.963, -7.274]], "the_16_nearest_atoms_from_the_guest_by_charge_Å": {"+1": [["N", -0.4, -1.66, 0.29], ["N", -1.21, 1.07, 0.75], ["N", 0.22, 0.42, -1.72], ["N", 1.58, 0.41, 0.74], ["C", -0.54, -2.87, 0.24], ["Si", 1.71, 0.02, 2.44], ["Si", -1.03, 1.37, 2.46], ["Si", -1.05, 1.38, -2.45], ["Si", 1.75, 0.01, -2.45], ["Si", -2.76, 1.37, -0.03], ["Si", 2.8, 1.39, -0.04], ["N", 0.18, 0.37, 3.17], ["N", -2.54, 0.99, -1.69], ["N", 2.07, -1.61, -2.14], ["N", 2.94, 1.0, -1.7], ["N", 2.07, -1.61, 2.62]], "0": [["N", 1.63, 0.46, 0.71], ["N", -0.65, -1.56, 0.74], ["N", -1.17, 1.23, 0.74], ["N", 0.25, 0.54, -1.76], ["C", -0.61, -2.75, 0.48], ["Si", 1.73, 0.14, 2.41], ["Si", -1.01, 1.49, 2.42], ["Si", 1.76, 0.15, -2.47], ["Si", -0.99, 1.49, -2.46], ["Si", -2.69, 1.48, -0.03], ["Si", 2.81, 1.47, -0.05], ["N", 0.22, 0.52, 3.15], ["N", -2.5, 1.1, -1.7], ["N", 2.09, -1.47, -2.14], ["N", 2.98, 1.12, -1.72], ["N", 2.11, -1.48, 2.69]], "-1": [["N", -1.1, -1.56, 0.04], ["N", 1.68, 0.58, 0.73], ["N", 0.35, 0.33, -1.87], ["N", -1.16, 1.34, 0.83], ["C", -0.8, -2.72, 0.11], ["Si", -0.85, 1.39, -2.44], ["Si", 1.77, 0.23, 2.38], ["Si", -2.61, 1.52, -0.01], ["Si", -0.98, 1.58, 2.47], ["N", -2.38, 1.07, -1.68], ["Si", 1.88, 0.11, -2.5], ["N", 0.27, 0.61, 3.17], ["Si", 2.87, 1.49, -0.04], ["N", 2.06, -1.43, 2.64], ["N", 2.44, -1.49, -2.32], ["N", 3.05, 1.13, -1.72]], "-2": [["N", -1.05, -1.63, 0.46], ["N", 0.34, 0.45, -1.94], ["N", 1.84, 0.48, 0.73], ["N", -1.11, 1.6, 0.75], ["C", -0.68, -2.77, 0.37], ["Si", -0.82, 1.51, -2.49], ["Si", 1.85, 0.29, 2.38], ["Si", -2.56, 1.67, -0.06], ["Si", -0.93, 1.67, 2.4], ["Si", 1.87, 0.21, -2.54], ["N", -2.36, 1.23, -1.73], ["N", 0.33, 0.69, 3.11], ["Si", 2.9, 1.49, -0.05], ["N", 2.38, -1.42, -2.38], ["N", 3.09, 1.18, -1.75], ["N", 2.15, -1.34, 2.86]]}}}, "notes": {"on all the methods": ["Charges from +3 to −3 were calculated, in a supercell of 84 atoms whose images lie 10.9 Å apart. There, at one mean-value k-point, away from Γ, VASP relaxed 89 defect structures with PBEsol, and then, with r²SCAN, the best at each charge that the defect held. A relaxation stops, often at its first step in the second functional, once it is predicted to gain under 4 meV more in the first or 8 meV in the second (16 after its first step), and that gain is counted. One that runs out of steps may have up to 50 meV left. The size correction (after Kumagai and Oba) uses a static permittivity of 5.0 to 8.9 by axis. Of the structures in PBEsol, 32 began from random distortions, at charges of +1, 0, −1 and −2. Where PBEsol left other forms near the best there, the lowest few were relaxed in r²SCAN too. Last, two in PBEsol began from the best structure of a nearby charge. That stage found no clearly lower state that is counted.", "Only the nearest neighbours are listed, so longer bonds may be left out.", "Every value leaves out spin–orbit coupling, which in r²SCAN hardly changes the host's gap.", "The host was relaxed with its symmetry kept. On a coarser k-mesh that both codes took, VASP's gap with the supercell's PAW files differs from our DFT code's in HSE06 by +0.001 eV (+0.0%), and in DD-RSH-CAM by +0.026 eV (+0.4%).", "DD-RSH-CAM's share of exact exchange comes from the electronic permittivity in r²SCAN, and wasn't made self-consistent. Fitted to the screening in the random-phase approximation on r²SCAN's bands, its inverse range is 1.31 Å⁻¹.", "The search can still miss a lower structure. In 91 settled defects of a random sample, twelve further random starting structures at each charge that they held lowered the least energy at some Fermi level by over 0.1 eV in 11, in r²SCAN's first supercell. The median of those falls was 0.4 eV (17% of the gap), and the largest 1.9 eV. Counting unstable charges too, 27 of 424 states fell by over 0.1 eV. This record's values include no such further random structures.", "To scale any error here, 0.1 eV is 1.7% of this crystal's gap in HSE06. The tests and other runs of ours that the methods' notes cite mostly used earlier builds of the programs."], "on r²SCAN": ["Aligned by the mean electrostatic potential, HSE06's valence-band top lies 0.61 eV below r²SCAN's, and its conduction-band bottom 0.23 eV above r²SCAN's, whose gap is 4.94 eV with the supercell's settings. Unless it is said below, a deep level stays put while those edges move, so its depth changes by that edge's shift.", "With r²SCAN, VASP also relaxed the states that are stable or nearly so in a larger supercell, of 168 atoms whose images lie 13.9 Å apart, and corrected them likewise. That changed their energies by +0.02 eV at +1, +0.02 eV at 0, +0.05 eV at −1 and +0.10 eV at −2. The results include those changes, while the structures and the relaxation that follows a capture are the first cell's. Any other charge takes the change of the nearest one that was repeated. Counting from the valence-band top, the first cell alone gave (+1/0) at 1.20 eV; (0/−1) at 2.18 eV; (−1/−2) at 3.34 eV.", "At a charge of +1, with two unpaired electrons and 91% of the atoms' spin on one Mn, it has 4 N at 1.74 to 1.79 Å, where Si had 4 N at 1.69 to 1.73 Å. At a charge of 0, with three unpaired electrons and 94% of the atoms' spin on one Mn, it has 4 N at 1.85 Å, where Si had 4 N at 1.69 to 1.73 Å. At a charge of −1, with four unpaired electrons and 95% of the atoms' spin on one Mn, it has 4 N at 1.91 to 1.96 Å, where Si had 4 N at 1.69 to 1.73 Å, and one N atom has moved 0.9 Å off its site. At a charge of −2, with five unpaired electrons and 95% of the atoms' spin on one Mn, it has 4 N at 1.99 to 2.09 Å, where Si had 4 N at 1.69 to 1.73 Å, and lies 0.3 Å off the site, and one N atom has moved 0.9 Å away from the defect's site.", "By these energies the crystal can't form from N₂ at 1000 K and 1 bar (−1.03 eV for N), so, of the growths that its competing phases allow, the one that needs the least of that gas is taken, whether or not it is the best. These energies put the crystal 82 meV per atom above its competing phases of other formulas, so it is taken as level with them, which narrows the chemical potentials' range or fixes them.", "At a charge of −2 the defect can capture a hole from the valence-band top, which frees 3.39 eV. The atoms then move, by 3.7 amu^½ Å in mass-weighted distance, and give 0.81 eV to phonons, so the emission peaks at 2.58 eV. Of that relaxation, 0.24 eV is the correction for the cell's size, mostly for the ions' polarisation beyond it. The motion and its forces are only those within the cell. By the forces that set off that motion, the phonons' mean energy is 93 meV. That makes the band 0.65 eV wide at half its height in the cold, and 0.66 eV at 300 K. The two states' parabolas cross 2.1 eV up, which is the classical barrier to capture without light. Any error in HSE06's gap passes into these energies. Stiff modes rule the phonons' mean energy, and far softer ones the atoms' motion, so that Huang–Rhys factor can't be trusted. This isn't the light of a transition within Mn's own d or f shells, which wasn't calculated. The hole is taken from its band's edge, though by this method it first traps itself in this crystal, by 0.30 eV, which would lower the zero-phonon line by as much. In our tests of an earlier version of this method in GaN, emission peaks were 0.15 to 0.9 eV too low, or 4 to 26% of its gap.", "Where Mn has a partly filled d or f shell, its levels are less sure, since r²SCAN misplaces such a shell. At a charge of +3 a state with two unpaired electrons lay lowest in PBEsol, but had some of its charge in a band. So the one that was kept, with no unpaired electrons, may be an excited state, and that charge more stable than it seems.", "With the Fermi level at the valence-band top, the formation energy is 14.59 eV at a charge of −3. By these runs that charge is never stable, and in a larger cell the defect may not keep it.", "No formation energy is given at a charge of +3, where the spin that lay lowest in PBEsol had some of its charge in a band, so that the one that was kept may be an excited state.", "With the Fermi level less than 1.94 eV below the conduction-band bottom its energy is below zero, so it would form until it had pushed the Fermi level back. No growth is in equilibrium with so unstable a crystal. ", "At a charge of +2, where it isn't stable, the last carriers may be the band's own, which only so small a cell holds near the defect. HSE06 often makes so wide a gap too narrow, by a few tenths of an eV or, in the widest, by over 2 eV, so levels may lie further from one edge or both than is given, and one just inside the true gap may be missed. The edges' error also passes into the formation energies of charged states, and of those with a shallow or localised carrier.", "The chemical potentials rest on energies at 0 K in r²SCAN, by our DFT code, of the elements, the host and any competing phases, each relaxed within its symmetry and searched for lower magnetic states in small cells. Those phases were picked from lists of known and predicted crystals by earlier calculations and learned potentials' estimates, so one may have been missed. Unmeasured cells that seem to be only the host with a little of the guest weren't counted.", "The potentials depend on a compound of which our lists have no measured structure. If it isn't really so stable, the defect would usually cost less."], "on HSE06": ["Our DFT code then relaxed the perfect cell and twelve of the defect's structures in HSE06, on the same lattice. The perfect cell's atoms moved by up to 0.01 Å, which gained 0.07 eV, and the defect's structures were given the same moves beforehand. The valence-band top and the gap of 5.78 eV are HSE06's by our DFT code for the crystal's own cell, whose atoms were relaxed likewise, but on a k-mesh and with its symmetry kept. That widened the gap by 0.01 eV.", "At each structure's end our DFT code searched for a lower electronic state, with the net spin free. The atoms were held in that search, so it can miss a state that is lower only once they have moved. At a charge of +3 it found a state 0.40 eV lower, with a net moment of 0.0 μB, which isn't counted, since a carrier is in a band or a wide orbital there, which gains too much by exchange with itself in so small a cell.", "At a charge of +3 the defect was also relaxed from the structure and spin that it has in DD-RSH-CAM, which gave no clearly lower state that it holds tightly. At a charge of +2 the defect was also relaxed from the structure and spin that it has in DD-RSH-CAM, which gave no clearly lower state that it holds tightly. At a charge of +1 the defect was also relaxed from the structure and spin that it has in DD-RSH-CAM, which gave no clearly lower state that it holds tightly. At a charge of 0 the defect was also relaxed from the structure and spin that it has in DD-RSH-CAM, which gave no clearly lower state that it holds tightly.", "With r²SCAN, VASP also relaxed the states that are stable or nearly so in a larger supercell, of 168 atoms whose images lie 13.9 Å apart, and corrected them likewise. That changed their energies by +0.02 eV at +1, +0.02 eV at 0, +0.05 eV at −1 and +0.10 eV at −2. HSE06 wasn't run in that cell, and its energies at those charges are given the same changes. Any other charge takes the change of the nearest one that was repeated.", "As the Fermi level rises through the gap, the defect's charge goes from +1 to 0, then −1, then −2. (+1/0) lies 0.69 eV above the valence-band top and 5.10 eV below the conduction-band bottom. (0/−1) lies 1.71 eV above the valence-band top and 4.07 eV below the conduction-band bottom. (−1/−2) lies 3.03 eV above the valence-band top and 2.75 eV below the conduction-band bottom.", "Counting from the valence-band top, the study from r²SCAN's energies, in HSE06's gap of 5.77 eV on r²SCAN's structure, has (+1/0) at 1.19 eV; (0/−1) at 2.22 eV; (−1/−2) at 3.39 eV.", "At a charge of +1, with two unpaired electrons and 90% of the atoms' spin on one Mn, it has 4 N at 1.71 to 1.77 Å, where Si had 4 N at 1.69 to 1.73 Å. At a charge of 0, with three unpaired electrons and 91% of the atoms' spin on one Mn, it has 4 N at 1.81 to 1.85 Å, where Si had 4 N at 1.69 to 1.73 Å. At a charge of −1, with four unpaired electrons and 89% of the atoms' spin on one Mn, it has 4 N at 1.90 to 1.94 Å, where Si had 4 N at 1.69 to 1.73 Å, and one N atom has moved 0.9 Å off its site. At a charge of −2, with five unpaired electrons and 89% of the atoms' spin on one Mn, it has 4 N at 2.00 to 2.09 Å, where Si had 4 N at 1.69 to 1.73 Å, and lies 0.3 Å off the site, and one N atom has moved 0.9 Å away from the defect's site.", "The defect's own relaxation in HSE06 gained 0.12 eV at +3, 0.05 eV at +2, 0.06 eV at +1, 0.02 eV at 0, 0.02 eV at −1, 0.02 eV at −2 and 0.05 eV at −3.", "At a charge of −2 the defect can capture a hole from the valence-band top, which frees 3.03 eV. The atoms then move, by 3.7 amu^½ Å in mass-weighted distance, and give 0.93 eV to phonons, so the emission peaks at 2.10 eV. Of that relaxation, 0.23 eV is the correction for the cell's size, mostly for the ions' polarisation beyond it. The motion and its forces are only those within the cell. By the forces that set off that motion, the phonons' mean energy is 93 meV. That makes the band 0.69 eV wide at half its height in the cold, and 0.71 eV at 300 K. The two states' parabolas cross 1.2 eV up, which is the classical barrier to capture without light. Any error in HSE06's gap passes into these energies. Stiff modes rule the phonons' mean energy, and far softer ones the atoms' motion, so that Huang–Rhys factor can't be trusted. This isn't the light of a transition within Mn's own d or f shells, which wasn't calculated. This hybrid's light, as it's calculated here, wasn't checked against measurement.", "Where Mn has a partly filled d or f shell, its levels are less sure, since its starting structures and spins come from semilocal functionals, and a hybrid too can misplace such a shell.", "HSE06 often makes so wide a gap too narrow, by a few tenths of an eV or, in the widest, by over 2 eV, so levels may lie further from one edge or both than is given, and one just inside the true gap may be missed."], "on DD-RSH-CAM": ["Our DFT code then relaxed the perfect cell and ten of the defect's structures in DD-RSH-CAM, on the same lattice. The perfect cell's atoms moved by up to 0.05 Å, which gained 0.35 eV, and the defect's structures were given the same moves beforehand. The valence-band top and the gap of 7.46 eV are DD-RSH-CAM's by our DFT code for the crystal's own cell, whose atoms were relaxed likewise, but on a k-mesh and with its symmetry kept. That widened the gap by 0.04 eV. DD-RSH-CAM's share of exact exchange falls from 100% at short range to 30% at long range, which is the inverse of the crystal's electronic permittivity, and is half way between at 0.4 Å.", "At a charge of +3 the last holes include some on the host's atoms, up to 6.0 Å from the guest. Their level of 0.23 eV is hardly deeper, if at all, than that of a hole in the perfect crystal, which we estimate at 0.59 eV. So that charge isn't counted. Whether a charge more positive than +2 is stable isn't known.", "At each structure's end our DFT code searched for a lower electronic state, with the net spin free. The atoms were held in that search, so it can miss a state that is lower only once they have moved. At a charge of +3 the state that counts is that search's, with opposed moments and no net spin, and lies 4.47 eV below the state with no net spin from which the search began, which is part of its gain on relaxing.", "At a charge of +1 the defect was also relaxed from the structure and spin that it has in HSE06, which gave no clearly lower state that it holds tightly. At a charge of 0 the defect was also relaxed from the structure and spin that it has in HSE06, which gave no clearly lower state that it holds tightly.", "With r²SCAN, VASP also relaxed the states that are stable or nearly so in a larger supercell, of 168 atoms whose images lie 13.9 Å apart, and corrected them likewise. That changed their energies by +0.02 eV at +1, +0.02 eV at 0, +0.05 eV at −1 and +0.10 eV at −2. DD-RSH-CAM wasn't run in that cell, and its energies at those charges are given the same changes. Any other charge takes the change of the nearest one that was repeated.", "As the Fermi level rises through the gap, the defect's charge seems to go from +3 to +2, then +1, then 0, then −1, then −2. (+3/+2) isn't settled, and came out 0.23 eV above the valence-band top and 7.22 eV below the conduction-band bottom. (+2/+1) lies 0.78 eV above the valence-band top and 6.68 eV below the conduction-band bottom. (+1/0) lies 1.14 eV above the valence-band top and 6.32 eV below the conduction-band bottom. (0/−1) lies 1.83 eV above the valence-band top and 5.63 eV below the conduction-band bottom. (−1/−2) lies 3.32 eV above the valence-band top and 4.14 eV below the conduction-band bottom.", "Counting from the valence-band top, the study from r²SCAN's energies, in HSE06's gap of 5.8 eV, has (+1/0) at 1.19 eV; (0/−1) at 2.22 eV; (−1/−2) at 3.39 eV. That puts (+1/0) 4.58 eV, (0/−1) 3.55 eV and (−1/−2) 2.38 eV below HSE06's conduction-band bottom.", "At a charge of +3, it has 4 N at 1.98 to 2.04 Å, where Si had 4 N at 1.69 to 1.73 Å, and lies 0.3 Å off the site, and one N atom has moved 0.9 Å away from the defect's site. At a charge of +2, with one unpaired electron and 55% of the atoms' spin on one Mn, it has 4 N at 1.92 to 1.99 Å, where Si had 4 N at 1.69 to 1.73 Å. At a charge of +1, with two unpaired electrons and 66% of the atoms' spin on one Mn, it has 4 N at 1.85 to 2.05 Å, where Si had 4 N at 1.69 to 1.73 Å, and lies 0.4 Å off the site. At a charge of 0, with three unpaired electrons and 79% of the atoms' spin on one Mn, it has 4 N at 1.87 to 2.06 Å, where Si had 4 N at 1.69 to 1.73 Å, and lies 0.3 Å off the site, and one N atom has moved 0.7 Å away from the defect's site. At a charge of −1, with four unpaired electrons and 93% of the atoms' spin on one Mn, it has 4 N at 1.90 to 1.94 Å, where Si had 4 N at 1.69 to 1.73 Å, and one N atom has moved 0.8 Å off its site.", "The defect's own relaxation in DD-RSH-CAM gained 4.78 eV at +3, 1.63 eV at +2, 0.98 eV at +1, 0.22 eV at 0, 0.11 eV at −1, 0.13 eV at −2 and 0.38 eV at −3.", "At a charge of −1 the defect can capture an electron from the conduction-band bottom, which frees 4.14 eV. The atoms then move, by 3.3 amu^½ Å in mass-weighted distance, and give 1.23 eV to phonons, so the emission peaks at 2.90 eV. Of that relaxation, 0.28 eV is the correction for the cell's size, mostly for the ions' polarisation beyond it. The motion and its forces are only those within the cell. By the forces that set off that motion, the phonons' mean energy is 103 meV. That makes the band 0.84 eV wide at half its height in the cold, and 0.86 eV at 300 K. The two states' parabolas cross 1.7 eV up, which is the classical barrier to capture without light. Any error in DD-RSH-CAM's gap passes into these energies. Stiff modes rule the phonons' mean energy, and far softer ones the atoms' motion, so that Huang–Rhys factor can't be trusted. This isn't the light of a transition within Mn's own d or f shells, which wasn't calculated. This hybrid's light, as it's calculated here, wasn't checked against measurement.", "Where Mn has a partly filled d or f shell, its levels are less sure, since its starting structures and spins come from semilocal functionals, and a hybrid too can misplace such a shell. That near the valence-band top, and at so high a charge, (+3/+2) may not lie in the gap at all, given the error of the correction for the cell's size.", "In the study in r²SCAN, the last hole at a charge of +2 is bound hardly more deeply, if at all, than one that traps itself in the perfect crystal, which gains 0.30 eV with its self-interaction avoided. So it may belong or pass to the host, and that charge may not be stable.", "The search can miss holes that are trapped on separate anions, and the hybrid was given a further start for them only where its notes say so, on one choice of atoms. So a state with several holes may lie lower than any here, by some tenths of an eV or more, which would move or add levels on the valence band's side."]}, "run_times": ["HSE06 single point, with a search for lower states, in our DFT code, 2 runs (84 atoms): 339 to 415 s each on 8 vCPUs (AMD EPYC, Intel Xeon).", "HSE06 relaxation, with a search for lower states, in our DFT code, 13 runs (84 atoms): 338 to 5,103 s each on 8 vCPUs (AMD EPYC, Intel Xeon).", "HSE06 band edges of the host in our DFT code (14 atoms): 15 s on 16 vCPUs (AMD EPYC).", "HSE06 relaxation of the host's own cell in our DFT code (14 atoms): 46 s on 8 vCPUs (Intel Xeon).", "HSE06 band edges of the host in our DFT code (14 atoms): 40 s on 8 vCPUs (AMD EPYC).", "DD-RSH-CAM single point, with a search for lower states, in our DFT code, 2 runs (84 atoms): 1,419 to 1,640 s each on 8 vCPUs (Intel Xeon).", "DD-RSH-CAM relaxation, with a search for lower states, in our DFT code, 12 runs (84 atoms): 698 to 18,370 s each on 8 vCPUs (AMD EPYC, Intel Xeon).", "DD-RSH-CAM band edges of the host in our DFT code (14 atoms): 22 s on 16 vCPUs (AMD EPYC).", "DD-RSH-CAM relaxation of the host's own cell in our DFT code (14 atoms): 86 s on 8 vCPUs (AMD EPYC).", "DD-RSH-CAM band edges of the host in our DFT code (14 atoms): 120 s on 8 vCPUs (Intel Xeon).", "HSE06 single point of a reference in our DFT code, 2 runs (2 to 29 atoms): 13 to 1,140 s each on 8 vCPUs (AMD EPYC).", "r²SCAN single point, with a search for lower states, in our DFT code, 5 runs (84 atoms): 43 to 161 s each on 8 vCPUs (AMD EPYC, Intel Xeon).", "r²SCAN single point of a reference in our DFT code, 2 runs (2 to 29 atoms): 3 to 81 s each on 8 vCPUs (AMD EPYC)."]}